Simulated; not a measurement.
{"formula": "Hf4NiCu", "space_group": "P4/mmm", "property": "Bader charges", "method": {"name": "r²SCAN, with Bader's analysis of the density", "program": "our DFT code", "known_error": "In our tests on over 100 crystals, our DFT code's and VASP's mean charges of an element differed by 0.01 e in the median, and by about 0.3 e at most, in perchlorates, where our DFT code's match a calculation with all the electrons."}, "notes": ["Sites are numbered by element in the order of the structure's list, and are given only where an element's atoms differ by 0.05 e or more.", "A Bader charge is not an oxidation state: in a salt it's usually smaller, and in an alloy it also counts how the atoms share the space.", "Our own script averages the atoms' charges, and gives any maximum of the density on a bond between two like atoms of a non-metal or metalloid to those atoms.", "Electrons between the atoms, as in an electride, count as an atom's unless the density has a maximum there.", "The values leave out spin–orbit coupling."], "caution": "The crystal's structure or ground state is in some doubt; see the notes after the results.", "values": {"mean_charges_e": {"Hf": 0.74, "Ni": -1.39, "Cu": -1.19}, "charges_of_unlike_sites_e": {"Hf1": 0.65, "Hf2": 0.83}, "mean_basin_volumes_Å3": {"Hf": 17.5, "Ni": 18.2, "Cu": 18.7}, "electrons_outside_the_atoms_per_formula_unit": 0.38}, "structure": {"cell": {"a": 3.167, "c": 10.85}, "sites": [["Hf", "2g", 0, 0, 0.3399], ["Hf", "2h", 0.5, 0.5, 0.1485], ["Ni", "1a", 0, 0, 0], ["Cu", "1d", 0.5, 0.5, 0.5]], "relaxed_in": "r²SCAN", "starting_structure": "a calculated one from the Alexandria database"}, "ground_state": {"method": "r²SCAN", "program": "our DFT code", "energy_above_hull_meV_per_atom": 26, "magnetic_order": "antiferromagnetic", "kind_of_order_is_decided_in_this_method": false}, "notes_on_the_results": {"notes": ["The density has maxima away from the nuclei, whose 0.38 electrons per formula unit belong to no atom.", "The remaining notes are on the crystal's structure and ground state.", "The magnetic order is undecided, since the lowest states are too close to rank with confidence. Only some starts reach its moments, and DFT often gives such a metal moments that the real one lacks, so this one's may not be real."]}, "run_times": {"this_property": ["Our DFT code, r²SCAN single point with Bader charges (12 atoms, 384 k-points, spin-polarised): 31 s on 16 vCPUs (AMD EPYC)."]}}